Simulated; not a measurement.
{"formula": "BiSeCl", "space_group": "Pnma", "property": "infrared spectrum", "method": {"name": "r²SCAN+rVV10, from the harmonic vibrations at Γ and the Born charges, with the response to a field in r²SCAN", "program": "dft", "known_error": "In our tests of r²SCAN on 200 measured infrared and Raman lines of 41 crystals, half of the frequencies were within 1.6% and nine in ten within 7%, soft ones worst, but no intensity was compared with a measurement."}, "notes": ["By symmetry, the optical modes are 6Ag + 3B1g + 6B2g + 3B3g, seen in Raman spectra alone; 5B1u + 2B2u + 5B3u, seen in infrared spectra alone; and 3Au, seen in neither.", "Only a few kinds of bond are examined in naming a mode's motion, so it may also stretch others.", "The lines are at their harmonic, transverse frequencies. Stability away from Γ wasn't calculated. Intensities are areas, averaged over directions and for a mole of the formula as it's written. A relative one has the largest as 100, and is null where symmetry forbids the line. Brackets give the direction of the field that is absorbed. Only the main shares of the kinetic energy are given.", "The values leave out spin–orbit coupling.", "The remaining notes are on the crystal's structure and ground state.", "Without spin–orbit coupling, the gap in r²SCAN+rVV10 of a compound of Pb, Bi or Po can be far wider than the real one, as it is in PbTe and Bi₂Te₃.", "With spin–orbit coupling a gap in r²SCAN+rVV10 is usually too narrow, so it needn't be nearer the real one than the gap without."], "structure": {"cell": {"a": 8.21, "b": 4.203, "c": 9.238}, "sites": [["Bi", "4c", 0.1891, 0.25, 0.0913], ["Se", "4c", 0.0291, 0.25, 0.83], ["Cl", "4c", 0.148, 0.25, 0.4324]], "relaxed_in": "r²SCAN+rVV10", "starting_structure": "a calculated one from the Materials Project"}, "values": {"infrared_active_lines": 12, "strongest_line_cm-1": 75, "its_intensity_km_per_mol": 507, "total_intensity_km_per_mol": 972, "highest_polar_longitudinal_frequency_cm-1": 219, "lines": [{"frequency_cm-1": 28, "symmetry": "Au", "relative_intensity": null, "raman_active": false, "kinetic_energy": "Bi 84%"}, {"frequency_cm-1": 30, "symmetry": "B1u (∥ c)", "relative_intensity": 0, "raman_active": false, "kinetic_energy": "Bi 70%, Se 24%"}, {"frequency_cm-1": 43, "symmetry": "B1g", "relative_intensity": null, "raman_active": true, "kinetic_energy": "Bi 96%"}, {"frequency_cm-1": 45, "symmetry": "Ag", "relative_intensity": null, "raman_active": true, "kinetic_energy": "Bi 84%"}, {"frequency_cm-1": 48, "symmetry": "B3g", "relative_intensity": null, "raman_active": true, "kinetic_energy": "Bi 95%"}, {"frequency_cm-1": 56, "symmetry": "B3u (∥ a)", "relative_intensity": 4, "raman_active": false, "kinetic_energy": "Bi 70%, Se 24%"}, {"frequency_cm-1": 65, "symmetry": "B2g", "relative_intensity": null, "raman_active": true, "kinetic_energy": "Bi 77%, Se 17%"}, {"frequency_cm-1": 75, "symmetry": "B2u (∥ b)", "relative_intensity": 100, "raman_active": false, "kinetic_energy": "Cl 37%, Bi 34%, Se 29%", "motion": "stretches Bi–Se"}, {"frequency_cm-1": 77, "symmetry": "Ag", "relative_intensity": null, "raman_active": true, "kinetic_energy": "Bi 77%, Se 19%"}, {"frequency_cm-1": 90, "symmetry": "B2g", "relative_intensity": null, "raman_active": true, "kinetic_energy": "Bi 77%, Se 19%"}, {"frequency_cm-1": 96, "symmetry": "Au", "relative_intensity": null, "raman_active": false, "kinetic_energy": "Cl 46%, Se 40%", "motion": "stretches Bi–Se"}, {"frequency_cm-1": 109, "symmetry": "B1u (∥ c)", "relative_intensity": 4, "raman_active": false, "kinetic_energy": "Cl 86%"}, {"frequency_cm-1": 115, "symmetry": "B3u (∥ a)", "relative_intensity": 4, "raman_active": false, "kinetic_energy": "Cl 87%"}, {"frequency_cm-1": 122, "symmetry": "Ag", "relative_intensity": null, "raman_active": true, "kinetic_energy": "Cl 66%, Se 18%, Bi 15%"}, {"frequency_cm-1": 135, "symmetry": "B3u (∥ a)", "relative_intensity": 31, "raman_active": false, "kinetic_energy": "Cl 47%, Se 38%, Bi 15%"}, {"frequency_cm-1": 137, "symmetry": "B2g", "relative_intensity": null, "raman_active": true, "kinetic_energy": "Cl 68%, Se 21%"}, {"frequency_cm-1": 140, "symmetry": "B1g", "relative_intensity": null, "raman_active": true, "kinetic_energy": "Se 93%", "motion": "stretches Bi–Se"}, {"frequency_cm-1": 143, "symmetry": "B3g", "relative_intensity": null, "raman_active": true, "kinetic_energy": "Se 87%", "motion": "stretches Bi–Se"}, {"frequency_cm-1": 147, "symmetry": "B1u (∥ c)", "relative_intensity": 40, "raman_active": false, "kinetic_energy": "Cl 47%, Bi 33%, Se 21%"}, {"frequency_cm-1": 163, "symmetry": "Au", "relative_intensity": null, "raman_active": false, "kinetic_energy": "Cl 52%, Se 46%"}, {"frequency_cm-1": 166, "symmetry": "B2u (∥ b)", "relative_intensity": 2, "raman_active": false, "kinetic_energy": "Cl 52%, Se 47%"}, {"frequency_cm-1": 171, "symmetry": "Ag", "relative_intensity": null, "raman_active": true, "kinetic_energy": "Cl 54%, Se 38%"}, {"frequency_cm-1": 172, "symmetry": "B1g", "relative_intensity": null, "raman_active": true, "kinetic_energy": "Cl 96%"}, {"frequency_cm-1": 174, "symmetry": "B3g", "relative_intensity": null, "raman_active": true, "kinetic_energy": "Cl 92%"}, {"frequency_cm-1": 175, "symmetry": "Ag", "relative_intensity": null, "raman_active": true, "kinetic_energy": "Se 60%, Cl 30%", "motion": "stretches Bi–Se"}, {"frequency_cm-1": 175, "symmetry": "B3u (∥ a)", "relative_intensity": 2, "raman_active": false, "kinetic_energy": "Se 72%, Bi 21%", "motion": "stretches Bi–Se"}, {"frequency_cm-1": 177, "symmetry": "B2g", "relative_intensity": null, "raman_active": true, "kinetic_energy": "Se 61%, Cl 28%", "motion": "stretches Bi–Se"}, {"frequency_cm-1": 183, "symmetry": "B1u (∥ c)", "relative_intensity": 0, "raman_active": false, "kinetic_energy": "Se 51%, Cl 44%"}, {"frequency_cm-1": 185, "symmetry": "B2g", "relative_intensity": null, "raman_active": true, "kinetic_energy": "Se 71%, Cl 18%", "motion": "stretches Bi–Se"}, {"frequency_cm-1": 187, "symmetry": "B1u (∥ c)", "relative_intensity": 2, "raman_active": false, "kinetic_energy": "Se 77%, Bi 17%", "motion": "stretches Bi–Se"}, {"frequency_cm-1": 188, "symmetry": "Ag", "relative_intensity": null, "raman_active": true, "kinetic_energy": "Se 53%, Cl 41%", "motion": "stretches Bi–Se"}, {"frequency_cm-1": 198, "symmetry": "B2g", "relative_intensity": null, "raman_active": true, "kinetic_energy": "Cl 77%"}, {"frequency_cm-1": 216, "symmetry": "B3u (∥ a)", "relative_intensity": 1, "raman_active": false, "kinetic_energy": "Cl 42%, Se 42%, Bi 16%", "motion": "stretches Bi–Se"}]}, "ground_state": {"method": "r²SCAN+rVV10", "program": "dft", "energy_above_hull_meV_per_atom": 0, "magnetic_order": "none"}, "notes_on_the_results": {"notes": ["The Born charges, as means over directions and each element's atoms, are 4.36 for Bi, −2.00 for Se and −2.36 for Cl. A line's dipole needn't follow from the mean Born charges, since their principal values run from 3.24 to 5.89 for Bi, from −2.87 to −1.42 for Se and from −3.03 to −1.14 for Cl."]}, "run_times": {"this_property": ["r²SCAN+rVV10 finite-difference Γ-point phonons with their ground state (12 atoms, 60 k-points): 65 s on 16 vCPUs (AMD EPYC).", "r²SCAN DFPT permittivity and Born charges with their ground state (12 atoms, 60 k-points, further k-points of its own for the field's response): 29 s on 16 vCPUs (AMD EPYC).", "Together these used 25 vCPU-minutes."]}}